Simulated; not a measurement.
{"formula": "AgFe2Br6Cl2", "space_group": "P-1", "property": "relaxed structure and formation energy", "method": {"name": "r²SCAN+U+rVV10 (U = 2.5 eV on Fe)", "program": "dft", "known_error": "On oxides and halides with a U in our tests, it missed measured formation enthalpies by 0.03 eV per atom and volumes by 2% on average. Its competing phases and elements may have used any of our builds. Put on one zero, their energies agreed within 0.13 meV per atom in nine of ten, but about one magnetic run in fifty ended in another state."}, "notes": ["A learned potential took the relaxation's first steps, and DFT finished it. No distortion of lower symmetry was looked for, except any that an order of spins or orbitals brings, so the crystal may be unstable against one.", "The hull is built from a list of measured and predicted phases of these elements, in the same method. Most of those were relaxed by a learned potential and then loosely by DFT, which in a few left the potential's cell as it was.", "The energies of the metals with a U, and of O₂, F₂ and Cl₂, each have a shift that is fitted to measured formation enthalpies.", "A label such as Br1 counts that element's sites, in the structure's order.", "The formation energy is relative to fcc Ag, Fe's fitted energy, solid Br₂ and Cl₂'s fitted energy.", "Our list of phases has no other structure of this formula, so none was compared.", "Its gap is called direct or indirect in the zone of the magnetic cell, which is twice as large as the crystal's primitive cell and folds its bands.", "In our tests on five chlorides and bromides, the gap in r²SCAN with a U was up to 1.5 eV too narrow.", "r²SCAN+U+rVV10 can choose the wrong magnetic order, or give one to a crystal that really has none."], "caution": "Some of these results are doubtful; see the notes after them.", "structure": {"cell": {"a": 6.473, "b": 6.572, "c": 9.179, "alpha": 92.19, "beta": 92.48, "gamma": 117.09}, "sites": [["Ag", "1a", 0, 0, 0], ["Fe", "2i", 0.3404, 0.677, 0.7361], ["Br", "2i", 0.0054, 0.3246, 0.1776], ["Br", "2i", 0.3247, 0.9795, 0.1699], ["Br", "2i", 0.3428, 0.3451, 0.8146], ["Cl", "2i", 0.326, 0.6843, 0.5028]], "relaxed_in": "r²SCAN+U+rVV10 (U = 2.5 eV on Fe)", "before_relaxation": {"source": "a calculated one from the Alexandria database", "space_group": "P-3", "cell": {"a": 6.812, "c": 9.436}, "sites": [["Ag", "1a", 0, 0, 0], ["Fe", "2d", "1/3", "2/3", 0.2563], ["Br", "6g", 0.0092, 0.3355, 0.176], ["Cl", "2d", "1/3", "2/3", 0.4827]]}}, "values": {"formation_energy_eV_per_atom": -0.574, "energy_above_hull_meV_per_atom": 85, "band_gap_eV": 0.44, "gap_is_direct": false, "least_direct_gap_eV": 0.48, "density_g_per_cm3": 3.69, "volume_Å3_per_atom": 31.5, "magnetic_order": "antiferromagnetic", "kind_of_order_is_decided_in_this_method": false, "net_moment_μB_per_formula_unit": 0.0, "dimensions_of_bonding": 2, "is_polar": false, "nearest_neighbours_Å": {"Fe–Cl": 2.14, "Fe–Br": 2.33, "Ag–Br": 2.62}, "neighbours": {"Ag": "6 Br (4 at 2.62 and 2 at 3.00 Å) [AgBr₆ octahedron, uneven bonds, angles 87 to 93°]", "Fe": "1 Cl at 2.14 Å and 3 Br (1 at 2.33 and 2 at 2.40 Å) [FeClBr₃ tetrahedron, angles 106 to 113°]", "Br1": "1 Fe at 2.40 Å and 1 Ag at 2.62 Å (Fe–Br–Ag 123°)", "Br2": "1 Fe at 2.40 Å and 1 Ag at 2.62 Å (Fe–Br–Ag 121°)", "Br3": "1 Fe at 2.33 Å and 1 Ag at 3.00 Å (Fe–Br–Ag 127°)", "Cl": "1 Fe at 2.14 Å"}, "lowest_mixture_of_other_formulas": [{"formula": "FeBr3", "space_group": "R-3", "share_of_atoms": 0.485, "formation_energy_eV_per_atom": -0.658, "structure_is_from": "the Materials Project"}, {"formula": "FeCl3", "space_group": "R-3", "share_of_atoms": 0.242, "formation_energy_eV_per_atom": -1.054, "structure_is_from": "the Materials Project"}, {"formula": "Ag3Br4", "space_group": "C2/m", "share_of_atoms": 0.212, "formation_energy_eV_per_atom": -0.397, "structure_is_by_analogy": true}, {"formula": "Br2", "share_of_atoms": 0.061}], "energy_above_that_mixture_meV_per_atom": 85}, "notes_on_the_results": {"notes": ["The lowest orders lie so close that the rougher and the final runs rank them differently, so the kind of order isn't decided.", "The crystal's relaxation began in space group P-3 with 11 atoms in the primitive cell, and didn't keep that symmetry.", "Through its 6 Br, Ag shares corners with 6 Fe. Through its 3 Br and 1 Cl, Fe shares corners with 3 Ag.", "The strongest bonds, judged by their lengths, form layers, and the shortest contact between those is Br–Cl at 3.64 Å.", "Against the structure on which the magnetic orders were first compared, the lowest one's relaxation strains the crystal by up to 6.1% and shifts atoms by up to 0.15 Å.", "Occupations of the d shells' natural orbitals, out of 1 for each spin, with U = 2.5 eV on Fe: Fe, majority 1.00 × 3, 0.99 × 2 and minority 0.27 × 2, 0.25, 0.14, 0.13.", "The electrons with a U may settle in several states, and this is the lowest that a search found in this cell."]}, "run_times": {"relaxation_and_ground_state": ["The learned potential PET-OMat, first guess at the structure, which DFT may not use (11 atoms): 8 s on 4 vCPUs (AMD EPYC).", "r²SCAN+U+rVV10 single point, 5 runs (11 atoms): from 10 s to 19 s (both of those: 24 k-points, spin-polarised) on 4 vCPUs, summing to 71 s.", "r²SCAN+U+rVV10 single point, 45 runs (spin-polarised): from 4 s (11 atoms, 36 k-points, light settings) to 39 s (44 atoms, 24 k-points, light settings) on 16 vCPUs, summing to 11 min.", "r²SCAN+U+rVV10 search for the lowest filling of the orbitals, 3 runs (spin-polarised, light settings): from 21 s (11 atoms, 9 k-points) to 30 s (22 atoms, 4 k-points) on 4 vCPUs (AMD EPYC), summing to 80 s.", "r²SCAN+U+rVV10 relaxation, 13 runs (spin-polarised): from 16 s (11 atoms, 75 k-points, 2 steps) to 2.4 min (22 atoms, 144 k-points, 5 steps) on 16 vCPUs, summing to 12 min.", "r²SCAN+U+rVV10 single point (11 atoms, 72 k-points, light settings): 25 s on 4 vCPUs (Intel Xeon).", "r²SCAN+U+rVV10 single point with band energies, 3 runs (22 atoms, 144 k-points, spin-polarised): from 71 s (bands at 38 k-points) to 2.0 min (bands at 134 k-points) on 16 vCPUs (AMD EPYC), summing to 4.4 min.", "Together these used 7.4 vCPU-hours."]}}